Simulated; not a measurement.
{"formula": "Ba4Rh", "space_group": "Cmce", "property": "relaxed structure and formation energy", "method": {"name": "r²SCAN+rVV10", "program": "dft", "known_error": "On layered crystals in our tests, it missed measured formation enthalpies by 0.08 eV per atom and volumes by 1.9% on average. Its competing phases and elements may have used any of our builds. Put on one zero, their energies agreed within 0.13 meV per atom in nine of ten, but about one magnetic run in fifty ended in another state."}, "notes": ["A learned potential took the relaxation's first steps, and DFT finished it. No distortion of lower symmetry was looked for, except any that an order of spins or orbitals brings, so the crystal may be unstable against one.", "The hull is built from a list of measured and predicted phases of these elements, in the same method. Most of those were relaxed by a learned potential and then loosely by DFT, which in a few left the potential's cell as it was.", "In our tests the cohesive energies of 22 transition metals missed by 0.4 eV per atom on average, and a compound carries its elements' errors in proportion.", "The states at the Fermi level are averaged over about 0.1 eV.", "A label such as Ba1 counts that element's sites, in the structure's order.", "The formation energy is relative to bcc Ba and fcc Rh.", "r²SCAN+rVV10 can give a metal moments that are too large, or that the real one lacks, and can choose the wrong order."], "caution": "Some of these results are doubtful; see the notes after them.", "values": {"formation_energy_eV_per_atom": -0.166, "energy_above_hull_meV_per_atom": 8, "cohesive_energy_eV_per_atom": 3.11, "band_gap_eV": 0.0, "states_at_fermi_level_per_eV_per_atom": 0.72, "unenhanced_sommerfeld_coefficient_mJ_per_K2_per_mol_of_atoms": 1.69, "density_g_per_cm3": 4.25, "volume_Å3_per_atom": 50.91, "magnetic_order": "ferromagnetic", "kind_of_order_is_decided_in_this_method": false, "net_moment_μB_per_formula_unit": 0.44, "dimensions_of_bonding": 2, "is_polar": false, "nearest_neighbours_Å": {"Ba–Rh": 2.96}, "neighbours": {"Ba1": "2 Rh at 3.11 Å (136° apart)", "Ba2": "1 Rh at 2.96 Å", "Rh": "6 Ba (2 at 2.96 and 4 at 3.11 Å) [octahedron]"}, "lowest_mixture_of_other_formulas": [{"formula": "Ba3Rh", "space_group": "C2/m", "share_of_atoms": 0.533, "formation_energy_eV_per_atom": -0.191, "structure_is_by_analogy": true}, {"formula": "Ba6Rh", "space_group": "Pnma", "share_of_atoms": 0.467, "formation_energy_eV_per_atom": -0.14, "structure_is_from": "Alexandria"}], "energy_above_that_mixture_meV_per_atom": 1}, "structure": {"cell": {"a": 8.806, "b": 15.556, "c": 7.432}, "sites": [["Ba", "8e", 0.25, 0.0754, 0.25], ["Ba", "8f", 0, 0.1626, 0.7939], ["Rh", "4a", 0, 0, 0]], "relaxed_in": "r²SCAN+rVV10", "before_relaxation": {"source": "a calculated one from the Open Quantum Materials Database", "space_group": "Cmce", "cell": {"a": 8.909, "b": 15.56, "c": 7.415}, "sites": [["Ba", "8e", 0.25, 0.0797, 0.25], ["Ba", "8f", 0, 0.1613, 0.7766], ["Rh", "4a", 0, 0, 0]]}}, "notes_on_the_results": {"notes": ["The strongest bonds, judged by their lengths, form layers, and the shortest contact between those is Ba–Ba at 4.61 Å.", "The crystal lies 8 meV per atom above another structure of this formula, one built by analogy with a form of RhSn₄, in space group P3_121. That structure has a formation energy of −0.175 eV per atom and 51.1 Å³ per atom, and is listed with 15 atoms in its primitive cell. On its own mesh of k-points, that structure's gap is zero in r²SCAN+rVV10.", "The magnetic order is undecided, since no order with opposed spins was tried."]}, "run_times": {"relaxation_and_ground_state": ["The learned potential PET-MAD, first guess at the structure, which DFT may not use (10 atoms): 8 s on 4 vCPUs (AMD EPYC).", "r²SCAN+rVV10 single point, 2 runs (10 atoms): 13 s (72 k-points, light settings) and 30 s (3×3×3 k-mesh, spin-polarised) on 4 vCPUs (Intel Xeon).", "r²SCAN+rVV10 single point, 2 runs (10 atoms, 72 k-points, spin-polarised, light settings): 16 to 18 s each on 16 vCPUs (Intel Xeon).", "r²SCAN+rVV10 relaxation, 4 runs (10 atoms): from 20 s (90 k-points, 5 steps) to 91 s (90 k-points, spin-polarised, 6 steps) on 16 vCPUs (Intel Xeon), summing to 3.0 min.", "r²SCAN+rVV10 single point with band energies (10 atoms, 200 k-points, bands at 96 k-points, spin-polarised): 61 s on 16 vCPUs (Intel Xeon).", "Together these used 78 vCPU-minutes."]}}